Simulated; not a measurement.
{"formula": "Co2SeS", "space_group": "P2", "property": "Bader charges", "method": {"name": "r²SCAN+rVV10, with Bader's analysis of the density", "program": "our DFT code", "known_error": "In our tests on over 100 crystals, our DFT code's and VASP's mean charges of an element differed by 0.01 e in the median, and by about 0.3 e at most, in perchlorates, where our DFT code's match a calculation with all the electrons."}, "notes": ["A Bader charge is not an oxidation state: in a salt it's usually smaller, and in an alloy it also counts how the atoms share the space.", "Our own script averages the atoms' charges, and gives any maximum of the density on a bond between two like atoms of a non-metal or metalloid to those atoms.", "Electrons between the atoms, as in an electride, count as an atom's unless the density has a maximum there.", "The remaining notes are on the crystal's structure and ground state.", "Without a U, r²SCAN+rVV10 can turn an insulating sulfide or selenide with moments into a metal, as r²SCAN did GaV₄S₈ in our tests, though most such metals had no gap in HSE06 either.", "r²SCAN+rVV10 can give a metal moments that are too large, or that the real one lacks, and can choose the wrong order.", "r²SCAN puts the magnetic metals Cr, Fe and Co too low in energy beside many of their compounds, so this crystal's energy above the hull may be too high."], "values": {"mean_charges_e": {"Co": 0.59, "Se": -0.47, "S": -0.7}, "mean_basin_volumes_Å3": {"Co": 11.5, "Se": 25.0, "S": 22.0}}, "structure": {"cell": {"a": 3.591, "b": 5.172, "c": 3.772, "beta": 90.3}, "sites": [["Co", "1a", 0, 0, 0], ["Co", "1d", 0.5, 0.0337, 0.5], ["Se", "1b", 0, 0.7337, 0.5], ["S", "1c", 0.5, 0.2551, 0]], "relaxed_in": "r²SCAN+rVV10", "starting_structure": "a calculated one from the Alexandria database"}, "ground_state": {"method": "r²SCAN+rVV10", "program": "our DFT code", "energy_above_hull_meV_per_atom": 126, "magnetic_order": "antiferromagnetic"}, "notes_on_the_results": {"notes": ["The remaining notes are on the crystal's structure and ground state.", "The crystal's structure is within 0.1 Å of space group Pmm2.", "The crystal's relaxation began in space group Amm2 with 4 atoms in the primitive cell, and didn't keep that symmetry."]}, "run_times": {"this_property": ["Our DFT code, r²SCAN+rVV10 single point with Bader charges (8 atoms, 720 k-points, spin-polarised): 3.1 min on 16 vCPUs (Intel Xeon)."]}}